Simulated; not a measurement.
{"material": "amorphous As₅Te₅₀Se₄₅", "nominal_atomic_percent": {"As": 5.0, "Se": 45.0, "Te": 50.0}, "how_its_cells_were_made": "A learned potential (a NEP) cooled 6 melts of about 100 atoms (starting temperature 1200 K) at 0.7 K/ps, under 0.3 GPa, and another, PET-MAD, annealed them. VASP, in r²SCAN+rVV10 without spin, then relaxed each glass's atoms and volume at 0 K. The melts were cooled under a load, which was chosen to bring six trial glasses near their measured densities. So fast a quench leaves more disorder than a real glass has, and the composition may really crystallise or unmix.", "cell": "Number 2 of 5. One cell's values scatter about the glass's.", "atoms_in_the_cell": {"As": 6, "Se": 45, "Te": 50}, "structure": {"method": "A learned potential's quench, last relaxed in r²SCAN+rVV10 by our DFT code.", "cubic_cell_side_angstrom": 14.898, "positions_angstrom": {"As": [[5.95, 12.11, 12.8], [5.31, 0.25, 11.25], [7.03, 8.19, 6.97], [13.95, 2.19, 0.6], [4.43, 7.39, 1.89], [13.0, 12.01, 6.6]], "Se": [[2.2, 12.99, 7.09], [8.47, 0.5, 5.63], [7.44, 7.09, 9.07], [2.5, 10.59, 9.69], [5.96, 14.49, 13.61], [1.37, 14.49, 2.0], [10.2, 13.7, 8.6], [10.39, 11.8, 13.54], [8.5, 11.17, 0.02], [14.37, 0.87, 10.16], [2.66, 8.84, 2.73], [12.77, 8.29, 8.53], [4.99, 12.8, 10.7], [12.29, 11.64, 4.42], [8.68, 6.99, 3.01], [4.15, 11.9, 14.37], [3.03, 0.96, 11.32], [7.92, 11.04, 10.01], [13.32, 12.59, 0.96], [13.4, 2.31, 2.96], [8.0, 13.18, 8.82], [12.59, 4.04, 14.71], [3.96, 9.7, 5.76], [9.0, 6.53, 0.74], [1.8, 12.88, 9.38], [9.76, 12.79, 2.99], [7.7, 6.07, 12.5], [14.78, 6.84, 13.6], [5.19, 0.66, 8.16], [9.1, 9.44, 6.73], [5.93, 9.31, 1.53], [4.52, 12.8, 2.78], [6.87, 3.21, 10.66], [11.0, 0.63, 0.3], [3.56, 3.66, 6.02], [2.76, 4.16, 12.26], [1.86, 7.0, 7.52], [1.06, 11.43, 3.94], [1.05, 3.51, 0.86], [11.45, 8.83, 0.88], [8.31, 2.26, 12.43], [4.05, 3.67, 2.19], [8.08, 13.07, 1.28], [5.08, 6.53, 4.0], [10.87, 14.64, 10.78]], "Te": [[5.48, 5.44, 8.71], [3.46, 9.45, 13.83], [14.56, 6.5, 1.73], [13.81, 8.02, 6.06], [1.53, 13.43, 12.98], [9.93, 9.8, 9.11], [11.05, 2.57, 8.91], [2.2, 2.09, 13.81], [11.2, 6.05, 11.89], [9.8, 3.66, 4.36], [6.14, 1.13, 4.8], [0.66, 10.94, 6.37], [14.4, 3.45, 6.34], [11.51, 7.72, 4.51], [6.79, 5.32, 0.03], [11.26, 5.12, 7.88], [11.42, 3.16, 11.69], [5.25, 9.23, 11.72], [7.54, 9.37, 3.45], [1.68, 2.78, 4.55], [10.28, 3.03, 0.5], [11.77, 1.08, 5.96], [5.45, 11.71, 4.83], [0.14, 11.43, 14.38], [7.73, 8.6, 12.71], [13.69, 6.86, 11.16], [1.26, 7.04, 3.9], [8.7, 14.67, 12.19], [0.67, 9.7, 11.22], [3.11, 14.77, 3.83], [14.25, 3.03, 11.49], [13.8, 9.21, 1.76], [11.55, 0.43, 2.97], [7.43, 1.98, 8.54], [11.43, 9.47, 13.31], [13.89, 13.91, 11.88], [6.41, 4.47, 2.98], [12.07, 5.25, 3.47], [3.32, 2.52, 8.3], [4.81, 1.68, 0.65], [2.37, 6.22, 13.63], [0.73, 4.74, 8.34], [7.2, 1.45, 2.23], [3.3, 6.95, 9.59], [13.98, 14.51, 6.73], [8.73, 12.86, 5.36], [8.93, 5.18, 6.46], [5.44, 10.14, 7.8], [14.21, 13.4, 3.37], [13.42, 10.53, 9.7]]}}, "density": {"method": "The volume that VASP's r²SCAN+rVV10 gave after the learned potential's quench.", "known_error": "It was about 4% under the measured density in 32 chalcogenide glasses and films.", "g_per_cm3": 5.21}, "thermal_conductivity": {"method": "Calculated by the harmonic theory of Allen and Feldman, in r²SCAN+rVV10 without spin, by our plane-wave PAW DFT code. That relaxed the cell's atoms again at its volume, to 0.003 eV/Å, and found its force constants by perturbation theory, at 300 eV and Γ. They were interpolated to 4×4×4 wavevectors, with the long-ranged forces of the Born charges. A mode's diffusivity sums its couplings to the others by the heat flux, and we gave that sum's delta function a Gaussian's standard deviation of 0.28 meV, which is four spacings of the lower half of the modes. The modes have Bose–Einstein statistics, and the structure is frozen at every temperature. Anharmonicity, the long free paths of sound waves, any electrons' heat and a film's interfaces are left out.", "known_error": "It usually reads low, and it failed its check on changes. For about 35 chalcogenide glasses and films at room temperature, it gave a median of about 0.75 of the measured value, and 0.6 to 1.15 for eight in ten. Most bulk selenides read about 0.7, as did Ge₂Sb₂Te₅, the best-measured film, while one laboratory's films and two Te-rich glasses mostly read high. It followed the changes among bulk Ge–Ga–Se glasses, but among like tellurides it did worse than assuming none. Other temperatures are unchecked, and many such glasses soften or crystallise below 600 K.", "at_300_k_w_per_m_k": 0.138, "along_x_y_and_z_at_300_k_w_per_m_k": [0.144, 0.137, 0.133], "by_temperature_w_per_m_k": {"100 K": 0.13, "150 K": 0.135, "200 K": 0.136, "250 K": 0.137, "300 K": 0.138, "400 K": 0.138, "500 K": 0.138, "600 K": 0.138}}, "dielectric_response": {"method": "Perturbation theory in r²SCAN+rVV10 by our DFT code, on one shifted k-point, with the ions' part from the harmonic modes at Γ. One soft mode can dominate that part in a cell.", "known_error": "These weren't checked against measurements, and defect levels in a quenched cell's gap can inflate them. In 99 chalcogenide cells the electronic constant was a median 6% above that of a method in VASP, and the static one 9%. In this cell, the program warned that the k-points may be too few for this response.", "electronic_dielectric_constant": 13.9, "static_dielectric_constant": 24.5, "mean_born_charges_e": {"As": 2.02, "Se": -1.06, "Te": 0.71}}, "notes_on_the_results": {"remarks": ["One melt gave no relaxation. The relaxation stalled."]}, "run_times": ["r²SCAN+rVV10 relaxation, perturbation theory with a field and Allen–Feldman sums in our DFT code (101 atoms): 3,123 s on 16 vCPUs (AMD EPYC)."]}